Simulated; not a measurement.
{"formula": "ScMgPt2Ga4", "space_group": "Amm2", "property": "optical response and colour of a metal", "method": {"name": "r²SCAN", "program": "dft", "known_error": "In our tests on 21 metals, its reflectance near 633 nm missed the measured one by 4 percentage points in the median, but by 19 to 28 in copper, TiN and AuAl₂, and in an earlier test by 38 in VN."}, "notes": ["The spectrum is that of independent particles, without local fields or spin–orbit coupling. The free electrons' damping isn't calculated, but taken as 0.1 eV. The transitions between bands are smeared by 0.1 eV, and their lifetimes, which would smooth peaks and dips, are left out.", "A reflectance is a flat surface's at normal incidence, and the colour is that of its mirror reflection in daylight. They and ε are means over polarisations. The film is free-standing and has that mean ε, and the sunlight is AM1.5G. The sphere is far smaller than the wavelength, and a value for a range is a mean over photon energy.", "The lowest plasmon is taken as the first energy at which ε₁ rises through zero with an ε₂ under 2, or under 5 if that zero is sharp. The strongest peak of energy loss can lie far higher. Over 8 eV ε₁ often grazes zero, so the plasmon can be many eV wide, and another zero could have counted. Its energy hasn't been tested against measurement."], "structure": {"cell": {"a": 6.84, "b": 4.135, "c": 9.582}, "sites": [["Sc", "2a", 0, 0, 0], ["Mg", "2b", 0.5, 0, 0.1566], ["Pt", "2a", 0, 0, 0.2863], ["Pt", "2b", 0.5, 0, 0.8711], ["Ga", "4c", 0.2012, 0, 0.71], ["Ga", "4c", 0.2997, 0, 0.445]], "relaxed_in": "r²SCAN", "starting_structure": "a calculated one from the Open Quantum Materials Database"}, "values": {"unscreened_plasma_energy_of_free_electrons_eV": 4.88, "least_unscreened_plasma_energy_over_polarisations_eV": 4.43, "polarisation_of_plasmon_and_onset": "along b", "lowest_plasmon_eV": 14.95, "interband_onset_eV": null, "reflectance_percent": {"450 nm": 54, "550 nm": 54, "633 nm": 54, "650 nm": 54}, "permittivity_at_633_nm": {"ε1": -0.12, "ε2": 20}, "interband_ε2": {"0.5 eV": 60, "0.75 eV": 45, "1 eV": 39, "1.25 eV": 24, "1.5 eV": 20, "2 eV": 20, "3 eV": 14, "5 eV": 7.9}, "plasmonic_quality_−ε1/ε2_at_633_nm": 0.01, "colour_CIELAB": {"L*": 79, "a*": 0, "b*": 1, "C*": 1}, "sunlight_absorbed_by_an_opaque_piece_percent": 39, "daylight_through_a_10_nm_film_percent": 22, "width_of_hyperbolic_range_eV": 0.0, "absorption_of_a_small_sphere_in_water_um2_per_um3": {"400 to 700 nm": 15, "700 to 1350 nm": 5.6}, "mean_interband_ε2_from_800_to_2500_nm": 36}, "ground_state": {"method": "r²SCAN", "program": "dft", "energy_above_hull_meV_per_atom": 12, "magnetic_order": "none"}, "notes_on_the_results": {"notes": ["The free electrons' plasma energy is 4.88 eV (4.5 along a, 5.6 along b and 4.4 along c). The plasmon is given for light polarised along b, where the crystal conducts best. That polarisation's ε₁ first rises through zero at 3.53 eV, but with an ε₂ of 11 that is too damped to count as a plasmon. The lowest zero that is sharp, or has little loss, is the plasmon at 14.95 eV.", "For light polarised along b, the ε₂ of the transitions between bands is already over 1 at 0.3 eV, the lowest energy that is looked at, so no onset is given. A clear window, in which it stays under 1 just above the plasmon, is looked for only where the plasmon lies under 5 eV.", "At 633 nm, by axis, ε is −1.6 + 22i along a, −2.5 + 16i along b and 3.7 + 22i along c. Depending on the polarisation, it reflects 57% along a, 53% along b and 53% along c, a contrast of 4 points.", "The absorption of a small sphere of it in water has no strong, clear peak between 0.5 and 5 eV, but rises to 67 μm² per μm³ by 5 eV. The sphere's plasmon needs ε₁ near −3.5 and a small ε₂.", "From 1.32 eV to 2.22 eV, ε₁ is negative for one polarisation and positive for another, and that is the widest of several such stretches. But to count as hyperbolic it has to be larger in size than ε₂ in both, and no such range is 0.05 eV wide. Within that stretch it comes nearest at 1.52 eV, where ε is −6.3 + 20i along a, −11 + 20i along b and 5.3 + 22i along c."]}, "run_times": {"this_property": ["r²SCAN single point with independent-particle optics (8 atoms, 480 k-points, 240-point k-mesh for the optics, 112 bands, k·p interpolation between the k-points): 94 s on 4 vCPUs (AMD EPYC)."]}}